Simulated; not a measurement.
{"formula": "MgInRhO4", "space_group": "P4_122", "property": "phonon spectrum", "method": {"name": "harmonic phonons by finite displacements in r²SCAN", "program": "The DFT code for the forces and phonopy 4.13 for the interpolation, with our own scripts for the force constants and sums", "known_error": "In our tests of r²SCAN on insulators without moments, the highest optical frequency at Γ, without any longitudinal shift, was typically 1.3% from the measured one (91 crystals) and the entropy at 298 K 1.2% (62), with nine in ten within about 6 and 4%, but one soft polar mode was 30% too low."}, "notes": ["The force constants are from frozen waves at 6 distinct wavevectors, on a superlattice that is at least 12 Å across.", "The LO–TO splitting is from Born charges and ε∞ found by perturbation theory with r²SCAN.", "The optical frequencies at Γ are without the shift of the longitudinal modes.", "The sums over the modes are given whether or not the crystal survives to each temperature, and leave out anharmonicity and thermal expansion.", "An instability between the calculated wavevectors could be missed, as could a weak one to a uniform strain.", "The Debye temperature is that of a Debye spectrum with the same mean frequency, and can lie far from the usual one, which rests on the sound waves.", "The dispersion's lines are in the reciprocal axes of the conventional cell, and run from Γ up to the wave that doubles the primitive cell. A point with * is interpolated, which is least sure for the lowest branches, and can make a real mode imaginary. At ζ = 0 the longitudinal modes have their shift for that direction.", "The remaining notes are on the crystal's structure and ground state.", "The gap of an oxide of Zn, Cd, In or tetravalent Sn in r²SCAN is often half the real one."], "values": {"has_imaginary_modes": false, "highest_frequency_cm-1": 679, "optical_frequencies_at_gamma_cm-1": [102, 111, 114, 115, 135, 142, 142, 145, 151, 151, 158, 158, 161, 167, 190, 190, 195, 239, 239, 240, 242, 250, 256, 256, 280, 295, 318, 319, 319, 337, 337, 340, 345, 351, 358, 367, 367, 393, 393, 408, 418, 423, 423, 432, 434, 437, 440, 440, 450, 454, 461, 464, 464, 469, 473, 473, 488, 493, 499, 499, 505, 517, 518, 524, 524, 587, 592, 599, 599, 599, 599, 601, 605, 605, 606, 635, 635, 645, 646, 646, 665], "highest_longitudinal_frequency_at_gamma_cm-1": 679, "frequencies_at_zone_boundary_cm-1": {"Z": [64, 64, 65, 65, 112, 112, 125, 125, 128, 128, 139, 139, 156, 156, 170, 170, 181, 181, 196, 196, 213, 213, 225, 225, 268, 268, 286, 286, 308, 308, 318, 318, 340, 340, 347, 347, 355, 355, 373, 373, 383, 383, 415, 415, 418, 418, 436, 436, 439, 439, 447, 447, 456, 456, 461, 461, 465, 465, 488, 488, 499, 499, 510, 510, 516, 516, 539, 539, 592, 592, 598, 598, 601, 601, 606, 606, 616, 616, 640, 640, 653, 653, 661, 661], "X": [67, 76, 88, 93, 117, 119, 121, 127, 129, 132, 143, 145, 151, 161, 167, 177, 184, 192, 199, 200, 216, 218, 220, 226, 278, 284, 284, 289, 293, 294, 313, 317, 329, 342, 344, 348, 359, 360, 367, 378, 391, 396, 396, 400, 407, 414, 429, 431, 434, 442, 445, 450, 454, 455, 466, 470, 473, 479, 481, 484, 488, 509, 509, 511, 516, 522, 532, 556, 587, 589, 592, 594, 598, 600, 602, 604, 620, 621, 633, 640, 646, 656, 660, 674], "R": [83, 83, 84, 84, 98, 98, 102, 102, 133, 133, 154, 154, 166, 166, 170, 170, 177, 177, 211, 211, 240, 240, 242, 242, 255, 255, 263, 263, 292, 292, 322, 322, 340, 340, 349, 349, 355, 355, 376, 376, 389, 389, 402, 402, 412, 412, 428, 428, 435, 435, 449, 449, 456, 456, 462, 462, 471, 471, 485, 485, 497, 497, 507, 507, 526, 526, 548, 548, 592, 592, 593, 593, 600, 600, 603, 603, 620, 620, 628, 628, 659, 659, 666, 666], "M": [99, 105, 107, 107, 108, 115, 115, 122, 143, 148, 150, 150, 154, 157, 157, 166, 206, 213, 215, 215, 231, 237, 237, 242, 251, 256, 256, 261, 281, 302, 302, 318, 336, 346, 351, 351, 368, 368, 372, 376, 387, 387, 391, 407, 416, 416, 425, 429, 430, 443, 443, 448, 455, 462, 462, 462, 468, 476, 476, 483, 502, 512, 513, 513, 519, 527, 527, 539, 585, 588, 588, 589, 598, 602, 602, 603, 615, 635, 635, 637, 644, 645, 645, 669], "A": [109, 109, 110, 110, 111, 111, 116, 116, 145, 145, 148, 148, 151, 151, 176, 176, 196, 196, 208, 208, 219, 219, 222, 222, 268, 268, 296, 296, 298, 298, 304, 304, 325, 325, 352, 352, 359, 359, 370, 370, 398, 398, 400, 400, 412, 412, 423, 423, 430, 430, 453, 453, 453, 453, 472, 472, 479, 479, 484, 484, 496, 496, 520, 520, 522, 522, 535, 535, 586, 586, 587, 587, 595, 595, 602, 602, 629, 629, 636, 636, 644, 644, 661, 661]}, "dispersion_cm-1": {"(ζ, 0, 0)": {"ζ = 0": [0, 0, 0, 102, 111, 114, 115, 135, 142, 142, 145, 151, 151, 158, 161, 167, 169, 190, 190, 195, 239, 240, 242, 242, 250, 256, 257, 280, 295, 318, 319, 319, 337, 339, 340, 345, 351, 358, 367, 367, 393, 395, 408, 418, 423, 423, 432, 434, 437, 440, 440, 450, 454, 461, 464, 469, 473, 473, 488, 489, 493, 499, 505, 506, 517, 518, 524, 548, 587, 592, 599, 599, 599, 601, 602, 605, 606, 633, 635, 637, 645, 646, 665, 679], "ζ = 1/4*": [33, 46, 85, 103, 107, 114, 117, 132, 133, 138, 139, 144, 155, 158, 165, 176, 176, 190, 194, 203, 215, 221, 234, 236, 265, 270, 278, 282, 295, 311, 316, 319, 336, 336, 346, 350, 354, 358, 362, 368, 396, 397, 402, 405, 416, 424, 427, 432, 432, 444, 446, 451, 451, 454, 466, 469, 473, 475, 485, 488, 490, 505, 508, 513, 514, 521, 524, 552, 588, 592, 593, 597, 598, 600, 602, 604, 609, 631, 638, 639, 644, 647, 665, 677], "ζ = 1/2": [67, 76, 88, 93, 117, 119, 121, 127, 129, 132, 143, 145, 151, 161, 167, 177, 184, 192, 199, 200, 216, 218, 220, 226, 278, 284, 284, 289, 293, 294, 313, 317, 329, 342, 344, 348, 359, 360, 367, 378, 391, 396, 396, 400, 407, 414, 429, 431, 434, 442, 445, 450, 454, 455, 466, 470, 473, 479, 481, 484, 488, 509, 509, 511, 516, 522, 532, 556, 587, 589, 592, 594, 598, 600, 602, 604, 620, 621, 633, 640, 646, 656, 660, 674]}, "(ζ, ζ, 0)": {"ζ = 0": [0, 0, 0, 102, 111, 114, 115, 135, 142, 142, 145, 151, 151, 158, 161, 167, 169, 190, 190, 195, 239, 240, 242, 242, 250, 256, 257, 280, 295, 318, 319, 319, 337, 339, 340, 345, 351, 358, 367, 367, 393, 395, 408, 418, 423, 423, 432, 434, 437, 440, 440, 450, 454, 461, 464, 469, 473, 473, 488, 489, 493, 499, 505, 506, 517, 518, 524, 548, 587, 592, 599, 599, 599, 601, 602, 605, 606, 633, 635, 637, 645, 646, 665, 679], "ζ = 1/4*": [63, 65, 108, 108, 110, 113, 117, 123, 127, 136, 145, 146, 149, 166, 168, 175, 178, 196, 197, 202, 210, 216, 243, 245, 260, 263, 275, 280, 294, 312, 314, 325, 329, 339, 344, 351, 354, 363, 366, 372, 394, 395, 400, 400, 422, 424, 424, 425, 435, 439, 444, 448, 452, 459, 466, 469, 472, 474, 475, 487, 505, 505, 509, 512, 519, 519, 527, 545, 587, 593, 594, 595, 597, 597, 601, 605, 612, 631, 638, 639, 643, 645, 662, 674], "ζ = 1/2": [99, 105, 107, 107, 108, 115, 115, 122, 143, 148, 150, 150, 154, 157, 157, 166, 206, 213, 215, 215, 231, 237, 237, 242, 251, 256, 256, 261, 281, 302, 302, 318, 336, 346, 351, 351, 368, 368, 372, 376, 387, 387, 391, 407, 416, 416, 425, 429, 430, 443, 443, 448, 455, 462, 462, 462, 468, 476, 476, 483, 502, 512, 513, 513, 519, 527, 527, 539, 585, 588, 588, 589, 598, 602, 602, 603, 615, 635, 635, 637, 644, 645, 645, 669]}, "(0, 0, ζ)": {"ζ = 0": [0, 0, 0, 102, 111, 114, 115, 139, 142, 142, 145, 151, 151, 158, 158, 161, 177, 190, 190, 195, 239, 239, 240, 244, 250, 256, 256, 280, 295, 318, 319, 319, 337, 337, 342, 345, 351, 358, 367, 367, 393, 393, 408, 418, 423, 423, 432, 437, 440, 440, 450, 450, 457, 461, 464, 464, 469, 473, 473, 488, 493, 499, 499, 517, 518, 524, 524, 543, 588, 592, 599, 599, 599, 601, 605, 605, 606, 635, 635, 645, 646, 646, 664, 665], "ζ = 1/4*": [33, 33, 58, 90, 94, 118, 119, 135, 137, 142, 143, 147, 149, 158, 165, 166, 179, 184, 193, 197, 216, 227, 231, 234, 263, 264, 275, 285, 303, 307, 315, 328, 336, 338, 345, 346, 358, 359, 360, 368, 385, 402, 404, 415, 420, 426, 428, 438, 438, 444, 446, 449, 458, 459, 461, 463, 465, 468, 483, 492, 492, 500, 504, 516, 517, 518, 532, 542, 589, 593, 596, 600, 601, 602, 605, 606, 607, 627, 639, 643, 644, 655, 661, 664], "ζ = 1/2": [64, 64, 65, 65, 112, 112, 125, 125, 128, 128, 139, 139, 156, 156, 170, 170, 181, 181, 196, 196, 213, 213, 225, 225, 268, 268, 286, 286, 308, 308, 318, 318, 340, 340, 347, 347, 355, 355, 373, 373, 383, 383, 415, 415, 418, 418, 436, 436, 439, 439, 447, 447, 456, 456, 461, 461, 465, 465, 488, 488, 499, 499, 510, 510, 516, 516, 539, 539, 592, 592, 598, 598, 601, 601, 606, 606, 616, 616, 640, 640, 653, 653, 661, 661]}}, "density_of_states": {"bin_width_cm-1": 40, "percent_of_modes": [0, 2, 7, 8, 6, 5, 4, 5, 7, 6, 9, 10, 8, 4, 7, 7, 5]}, "mean_frequency_cm-1": 377, "mean_frequency_by_element_cm-1": {"Mg": 336, "In": 168, "Rh": 258, "O": 470}, "debye_temperature_of_the_mean_frequency_K": 724, "widest_gap_cm-1": 29, "branch_groups": [{"branches": 68, "range_cm-1": [0, 556], "kinetic_energy_percent": {"O": 48, "Mg": 17, "Rh": 17, "In": 17}}, {"branches": 16, "range_cm-1": [585, 679], "kinetic_energy_percent": {"O": 94}}], "zero_point_energy_meV_per_atom": 70.2, "vibrational_free_energy_meV_per_atom": {"50 K": 70, "100 K": 69, "200 K": 62, "298 K": 47, "600 K": -32, "1000 K": -192}, "vibrational_entropy_J_per_K_mol_atoms": {"50 K": 0.9, "100 K": 3.7, "200 K": 10.7, "298 K": 17.2, "600 K": 32.1, "1000 K": 44.2}, "isochoric_heat_capacity_J_per_K_mol_atoms": {"50 K": 2.1, "100 K": 6.4, "200 K": 14.2, "298 K": 18.6, "600 K": 23.0, "1000 K": 24.2}, "isochoric_specific_heat_at_298_K_J_per_g_K": 0.426, "mean_on_site_force_constant_N_per_m": {"Mg": 176, "In": 276, "Rh": 514, "O": 226}, "rms_displacement_along_one_axis_at_298_K_Å": {"Mg": 0.074, "In": 0.069, "Rh": 0.056, "O": 0.074}, "rms_displacement_along_one_axis_at_0_K_Å": {"Mg": 0.049, "In": 0.033, "Rh": 0.029, "O": 0.052}, "rms_displacement_by_axis_at_298_K_Å": {"Mg": {"c": 0.074, "perpendicular to c": 0.073}, "In": {"c": 0.069, "perpendicular to c": 0.068}, "Rh": {"c": 0.056, "perpendicular to c": 0.056}, "O": {"c": 0.074, "perpendicular to c": 0.074}}}, "structure": {"cell": {"a": 6.128, "c": 8.687}, "sites": [["Mg", "4a", 0, 0.2445, 0], ["In", "4c", 0.2524, 0.2524, 0.375], ["Rh", "4b", 0.5, 0.2461, 0], ["O", "8d", 0.0214, 0.253, 0.7613], ["O", "8d", 0.2516, 0.4725, 0.9852]], "relaxed_in": "r²SCAN", "starting_structure": "a calculated one from the Open Quantum Materials Database"}, "ground_state": {"method": "r²SCAN", "program": "dft", "energy_above_hull_meV_per_atom": 9, "magnetic_order": "none"}, "notes_on_the_results": {"notes": ["The zone's boundary is listed only where a wave doubles the cell. The softest mode there has 43% of its kinetic energy on In, 31% on Rh and 19% on O, and moves the atoms mostly perpendicular to c. In moves furthest."]}, "run_times": {"this_property": ["r²SCAN single point (28 atoms, 64 k-points): 44 s on 4 vCPUs (Intel Xeon).", "r²SCAN single point, 100 runs: from 9 s (28 atoms, 64 k-points) to 1.7 min (56 atoms, 32 k-points) on 16 vCPUs, summing to 70 min.", "r²SCAN DFPT permittivity and Born charges with their ground state (28 atoms, 64 k-points, further k-points of its own for the field's response): 38 s on 16 vCPUs (AMD EPYC).", "phonopy, phonon spectrum and thermal properties from given force constants (28 atoms): 5 s on 4 vCPUs (AMD EPYC).", "phonopy, phonon density of states from given force constants (28 atoms): 3 s on 4 vCPUs (AMD EPYC).", "phonopy, phonon dispersion from given force constants (28 atoms): 3 s on 4 vCPUs (AMD EPYC).", "Together these used 19 vCPU-hours."]}}